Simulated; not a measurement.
{"material": "amorphous Si₃₂La₂₈Al₂₄Mg₁₆ oxide", "family": "silicate, aluminate and oxynitride glasses", "design": {"Al": 24, "Mg": 16, "Sr": 0, "La": 28, "Y": 0, "Sc": 0, "Ta": 0, "Ti": 0, "nitrogen": 0}, "nominal_atomic_percent": {"Si": 12.4, "La": 10.85, "Al": 9.3, "Mg": 6.2, "O": 61.24}, "method": "A learned potential (a NEP fitted to r²SCAN) cooled 16 melts of about 400 atoms from 3584 K at 7 K/ps in LAMMPS. Anions were kept from pairing in the melts, and any percentage of N in the name is of the anions. The densities and neighbours are the potential's, at 300 K, over the 16 that stayed amorphous. The mean coordination counts the anions around a cation, which lie within 2.4 Å of Al, 3.2 Å of La, 2.7 Å of Mg and 2.1 Å of Si. The neighbours are counted in the same way. The rest are means over small cells, which the potential quenched faster. r²SCAN in the DFT code relaxed the atoms without spin, in a cell whose volume the potential had set, and HSE06 was run on the result. A gap lies between a cell's highest filled and lowest empty levels at Γ, so tail and defect states count. The formation energy is from the elements' crystals and O₂ and N₂ molecules, with no correction. The quench is many orders of magnitude faster than any real melt's, and the glass has no hydrogen or pores, so a deposited film may be denser or lighter. This composition may crystallise or unmix when it is really melted.", "check_against_measurements": {"summary": "This method's density was compared with 56 measurements on bulk silicate, aluminate and oxynitride glasses, of which 23 were new after the potential's last refit. It was 4% low on average and 11% low at worst, in the only glass with Ta, and a change between two glasses was off by 3.7% (root mean square). Only one glass had Ti, and every one with nitrogen also had Mg, Sr, Sc, Y or La. The number density is the same quantity over the known mean mass, so it has the same errors. No deposited film was compared, and nor was any gap, formation energy or coordination number.", "properties": {"density": {"bar": "met", "least_change_taken_as_resolved": "8%"}, "number density": {"bar": "met", "least_change_taken_as_resolved": "8%"}}}, "density_g_per_cm3": {"mean": 3.905, "standard_error": 0.012}, "atoms_per_nm3": {"mean": 72.681, "standard_error": 0.207}, "mean_coordination": {"mean": 5.081, "standard_error": 0.017}, "formation_energy_ev_per_atom": {"mean": -3.228, "standard_error": 0.006}, "r2scan_gap_ev": {"mean": 4.499, "standard_error": 0.04}, "hse06_gap_ev": {"mean": 5.587, "standard_error": 0.036}, "each_glass_density_g_per_cm3": [3.856, 3.951, 3.87, 3.798, 3.917, 3.985, 3.917, 3.936, 3.928, 3.892, 3.902, 3.851, 3.954, 3.887, 3.888, 3.957], "neighbours": {"Al": {"O": {"number": 4.145, "distance_angstrom": 1.786}}, "La": {"O": {"number": 7.278, "distance_angstrom": 2.583}}, "Mg": {"O": {"number": 4.798, "distance_angstrom": 2.078}}, "Si": {"O": {"number": 4.004, "distance_angstrom": 1.636}}}, "small_cells": {"asked": 6, "relaxed": 6, "with_hse06": 6, "whose_relaxation_ended_early": 0, "with_crystalline_order": 0}, "run_times": ["a learned potential's quench at 7 K/ps in LAMMPS, 4 melts to a run, 4 runs (397 to 400 atoms): 4,216 to 4,366 s each on 4 vCPUs (AMD EPYC).", "a learned potential's quench of 6 small cells in LAMMPS (80 atoms): 255 s on 4 vCPUs (AMD EPYC).", "r²SCAN relaxation, 6 runs (80 atoms): 41 to 71 s each on 16 vCPUs (AMD EPYC, Intel Xeon).", "r²SCAN single point, 6 runs (80 atoms): 6 to 23 s each on 16 vCPUs (AMD EPYC, Intel Xeon).", "HSE06 single point, 6 runs (80 atoms): 13 to 46 s each on 16 vCPUs (AMD EPYC, Intel Xeon)."]}